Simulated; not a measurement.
{"formula": "TlCr5Se8", "space_group": "C2/m", "property": "each d shell's own U and V, and the gap and moments with them", "method": {"name": "linear response for U and V, starting from the crystal as relaxed in r²SCAN", "program": "dft", "settings": {"element": "Cr"}, "run_in": "PBEsol+U+V", "in_general": "U, the repulsion within a d shell, and V, that with the ligands' p shells, come from their occupations' response to shifted levels, self-consistently in PBEsol, on the ground state's structure and magnetic order. A U belongs to its functional and orbitals, here the 2+ ions'. Gaps missed measured ones by 0.7 eV on average. A 3d oxide's valence top can be falsely O p, as in LiCoO₂. The DFT code calculates the states, their responses and each U and V. Our own scripts take means, gaps and orbitals' shares from its outputs, and the middle of any V that it gives only as a range."}, "caution": "Some of these results are doubtful; see the notes after them.", "values": {"mean_U_by_linear_response_in_eV": null, "mean_V_to_the_ligands_by_linear_response_in_eV": null, "band_gap_by_PBEsol+U+V_in_eV": null, "largest_moment_of_an_atom_by_PBEsol+U+V_in_μB": null, "d_share_of_the_valence-band_top_by_PBEsol+U+V_in_%": null}, "structure": {"cell": {"a": 18.949, "b": 3.665, "c": 9.089, "beta": 105.32}, "sites": [["Tl", "2a", 0, 0, 0], ["Cr", "2d", 0, 0.5, 0.5], ["Cr", "4i", 0.1578, 0, 0.4743], ["Cr", "4i", 0.2044, 0, 0.8343], ["Se", "4i", 0.0761, 0, 0.6515], ["Se", "4i", 0.2619, 0, 0.3441], ["Se", "4i", 0.3299, 0, 0.0109], ["Se", "4i", 0.4164, 0, 0.6775]], "relaxed_in": "r²SCAN", "starting_structure": "a measured one from the Crystallography Open Database"}, "notes_on_the_results": {"notes": ["Linear response in the DFT code, in PBEsol, gives this crystal no U. With a first guess of U, 6.3 eV on Cr, the lowest state that was found in this cell has moments, and a gap of under 0.3 eV or none. In our tests the response of a magnetic metal seldom gave a sound U."], "on_the_method": {"caveats": ["In our tests the response of a magnetic metal seldom gave a sound U."]}}, "run_times": {"this_calculation": ["PBEsol+U+V ground-state search (14 atoms, 24 k-points, spin-polarised): 21 s on 32 vCPUs (Intel Xeon)."]}}